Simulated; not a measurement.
{"formula": "Ti3Co2", "space_group": "P4/mmm", "property": "magnetic moments under pressure", "method": {"name": "r²SCAN, from cells of slightly less and more volume with the shape and atoms relaxed, at 0 K", "program": "dft", "known_error": "In our tests of r²SCAN on three strongly magnetic metals, the net moment's fall with pressure was within 12% of the measured one in two of them, but three times too small in YFe₂, and in 29 crystals whose d ln m/d ln V was 1 or more, another meta-GGA found no magnetic order in half, and typically differed by a factor of two in the rest."}, "notes": ["The remaining notes are on the crystal's structure and ground state.", "r²SCAN puts the magnetic metals Cr, Fe and Co too low in energy beside many of their compounds, so one that has been made can seem unstable, most of all where that element is among its competing phases.", "r²SCAN can give a metal moments that are too large, or that the real one lacks, and can choose the wrong order."], "caution": "The crystal's structure or ground state is in some doubt; see the notes after the results.", "structure": {"cell": {"a": 2.985, "c": 15.78}, "sites": [["Ti", "1a", 0, 0, 0], ["Ti", "1d", 0.5, 0.5, 0.5], ["Ti", "2g", 0, 0, 0.1894], ["Ti", "2g", 0, 0, 0.3792], ["Co", "2h", 0.5, 0.5, 0.0947], ["Co", "2h", 0.5, 0.5, 0.2829]], "relaxed_in": "r²SCAN", "starting_structure": "a calculated one from the Alexandria database"}, "values": {"log_moment_slope_with_log_volume": 1.9, "hydrostatic_bulk_modulus_GPa": 145}, "ground_state": {"method": "r²SCAN", "program": "dft", "energy_above_hull_meV_per_atom": 16, "magnetic_order": "ferromagnetic", "kind_of_order_is_decided_in_this_method": false}, "notes_on_the_results": {"notes": ["With 2% less and more volume (steps of 0.02 in ln V), and the shape and atoms relaxed, in the same magnetic order, the pressure changes by +3.02 and −2.78 GPa, which is a bulk modulus of 145 GPa. Each 1% of volume changes a by 0.30% and c by 0.40%.", "The integral of the spin density's size, which is 0.77 μB per atom, changes by −3.83% when squeezed and by +3.75% when stretched, so d ln m/d ln V is 1.90. The net moment changes by −0.013 and +0.016 μB per formula unit.", "The remaining notes are on the crystal's structure and ground state.", "The magnetic order is undecided, since the lowest states are too close to rank with confidence."]}, "run_times": {"this_property": ["r²SCAN relaxation in a fixed cell, 7 runs (10 atoms, 676 k-points, spin-polarised): from 17 s (2 steps) to 25 s (4 steps) on 16 vCPUs (AMD EPYC), summing to 2.3 min."]}}